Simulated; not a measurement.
{"formula": "Zr5Ti4Ir4", "space_group": "I4/m", "property": "Mössbauer parameters", "of": {"nucleus": "193Ir"}, "method": {"name": "r²SCAN", "program": "dft", "known_error": "These runs use's own PAW data, which differ from the ground state's."}, "notes": ["Spin–orbit coupling is left out, which can move the gradients at and beside Ir. In our tests it moved some heavy elements' by next to nothing, and Bi's in Bi₂Se₃ by over half."], "values": {"sites": {"Ir": {"isomer_shift_mm_per_s": 2.58, "quadrupole_splitting_mm_per_s": 2.65, "Vzz_1e21_V_per_m2": 16.5, "asymmetry": 0.49, "Vzz_axis": "at right angles to c"}}}, "structure": {"cell": {"a": 10.644, "c": 4.312}, "sites": [["Zr", "2a", 0, 0, 0], ["Zr", "8h", 0.3078, 0.3699, 0], ["Ti", "8h", 0.1017, 0.5817, 0], ["Ir", "8h", 0.0795, 0.2601, 0]], "relaxed_in": "r²SCAN", "starting_structure": "a calculated one from the Alexandria database"}, "ground_state": {"method": "r²SCAN", "program": "dft", "energy_above_hull_meV_per_atom": 69, "magnetic_order": "none"}, "notes_on_the_results": {"notes": ["The parameters are for atoms at rest. Velocities are for the γ ray of 73 keV. The splitting has the sign of eQVzz, for the ground level's tabulated quadrupole moment Q of +751 mb (Stone, IAEA, INDC(NDS)-0833, 2021).", "By Löwdin's projections in the DFT code, Ir's d orbitals hold 7.98 electrons, and dxy + dx²−y² − (dxz + dyz)/2 − dz² is −0.04, with z along the axis of Vzz. These counts move charge from anions to cations, so they compare only between sites with like neighbours, and to about 0.03 electron. A positive imbalance makes Vzz more positive, but uneven p orbitals, which aren't counted, often outweigh it.", "The isomer shift is against Ir metal, from the density at the nucleus by a straight line that is fitted to the measured shifts of 7 sites. So few sites make the known error itself unsure, and five of them are complex ions, which we calculated in salts of our own choice."]}, "run_times": {"this_property": ["r²SCAN single point with electric field gradients (13 atoms, 1,029 k-points): 2.0 min on 4 vCPUs (Intel Xeon).", "r²SCAN single point with electric field gradients on a coarser k-mesh as a check (13 atoms, 375 k-points): 32 s on 4 vCPUs (Intel Xeon).", "r²SCAN single point (13 atoms, 375 k-points): 16 s on 16 vCPUs (Intel Xeon).", "Together these used 14 vCPU-minutes."]}}